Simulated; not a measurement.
{"formula": "In4Sn2Bi", "space_group": "R-3m", "property": "plasma frequency and Fermi velocity", "method": {"name": "r²SCAN", "program": "The DFT code and BoltzTraP2 26.3.1", "known_error": "In our tests on 28 metals, its plasma frequencies missed the measured ones by 13% in the median and were mostly too high, most of all in the magnets Fe and FeSn, at 1.7 and 2.6 times the measured."}, "notes": ["BoltzTraP2 interpolated the bands from 2233 irreducible k-points. The sums over the Fermi surface are at 300 K, without spin–orbit coupling. The plasma frequency is Drude's, unscreened. All electrons are taken to have one mean free path λ, which isn't calculated. Correlations that make electrons heavier are left out.", "The remaining notes are on the crystal's structure and ground state.", "r²SCAN puts grey tin, the reference for Sn, about 0.1 eV per atom too far below white tin, the metal (against the real difference in Mehl et al., arXiv:2010.07168). So a metal's formation energy can be about 0.1 eV too high for each Sn atom, as our fit to measured intermetallics also finds, with a wide scatter. That changes its energy above the hull only where elemental Sn is a competing phase."], "structure": {"cell": {"a": 3.392, "c": 58.271}, "sites": [["In", "6c", 0, 0, 0.1439], ["In", "6c", 0, 0, 0.2832], ["Sn", "6c", 0, 0, 0.4308], ["Bi", "3a", 0, 0, 0]], "relaxed_in": "r²SCAN", "starting_structure": "a calculated one from the Alexandria database"}, "values": {"plasma_frequency_eV": 7.85, "rms_fermi_velocity_1e5_m_per_s": 12.0, "resistivity_times_mean_free_path_1e-16_ohm_m2": 10.1, "lowest_plasma_frequency_eV": 7.16, "highest_plasma_frequency_eV": 8.17, "resistivity_times_mean_free_path_along_best_axis_1e-16_ohm_m2": 9.1, "resistivity_times_mean_free_path_along_worst_axis_1e-16_ohm_m2": 12.8}, "ground_state": {"method": "r²SCAN", "program": "dft", "energy_above_hull_meV_per_atom": 132, "magnetic_order": "none"}, "notes_on_the_results": {"notes": ["The plasma frequency is 8.17 eV in the ab plane and 7.16 along c, with a root mean square of 7.85. On their own k-mesh, these sums have 0.45 states per eV and atom at the Fermi level.", "The resistivity times λ is 9.10 × 10⁻¹⁶ Ω m² in the ab plane and 12.8 along c, with a harmonic mean of 10.1."]}, "run_times": {"this_property": ["r²SCAN single point with band energies, 2 runs (7 atoms, 289 k-points): 15 s (bands at 48 k-points) and 22 s (bands at 132 k-points) on 4 vCPUs (AMD EPYC).", "r²SCAN single point with band energies, 7 runs (7 atoms, 289 k-points): from 9 s (bands at 305 k-points) to 52 s (bands at 2,233 k-points) on 16 vCPUs (AMD EPYC), summing to 2.5 min.", "BoltzTraP2, band interpolation and Boltzmann transport, 5 runs (7 atoms, 10 bands): from 15 s (132 irreducible k-points) to 47 s (2,233 irreducible k-points) on 4 vCPUs (AMD EPYC), summing to 1.9 min.", "Together these used 49 vCPU-minutes."]}}